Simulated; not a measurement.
{"formula": "Ca2GaSbO6", "space_group": "P2_1/c", "property": "electric field gradients and quadrupole couplings", "method": {"name": "r²SCAN", "program": "dft", "known_error": "In our tests on 74 crystals, 83 quadrupole couplings of various elements lay typically 10% from the measured ones, and within 25% four times in five, though small ones can be far off."}, "notes": ["The gradients are for atoms at rest. Vzz is the tensor's principal value of largest size. A coupling is the size of eQVzz/h, for the isotope's tabulated quadrupole moment Q (Stone, IAEA, INDC(NDS)-0833, 2021). A site's number counts its element's sites in the structure's order.", "Spin–orbit coupling is left out, which can move the gradients at and beside Sb. In our tests it moved some heavy elements' by next to nothing, and Bi's in Bi₂Se₃ by over half.", "The remaining notes are on the crystal's structure and ground state.", "The gap in r²SCAN is typically 20 to 30% too narrow, by our tests."], "caution": "Some of these results are doubtful; see the notes after them.", "structure": {"cell": {"a": 5.403, "b": 5.51, "c": 9.382, "beta": 124.98}, "sites": [["Ca", "4e", 0.2378, 0.0476, 0.7492], ["Ga", "2a", 0, 0, 0], ["Sb", "2d", 0.5, 0, 0.5], ["O", "4e", 0.1601, 0.2058, 0.4551], ["O", "4e", 0.2505, 0.7072, 0.454], ["O", "4e", 0.3372, 0.0256, 0.25]], "relaxed_in": "r²SCAN", "starting_structure": "a calculated one from the Alexandria database"}, "values": {"sites": {"Ca": {"Vzz_1e21_V_per_m2": -2.43, "asymmetry": 0.28, "isotope": "43Ca", "quadrupole_coupling_size_MHz": 2.4, "highest_NQR_line_MHz": 0.51}, "Ga": {"Vzz_1e21_V_per_m2": -0.63, "asymmetry": 0.32, "isotope": "69Ga", "quadrupole_coupling_size_MHz": 2.59, "highest_NQR_line_MHz": 1.32}, "Sb": {"Vzz_1e21_V_per_m2": -1.24, "asymmetry": 0.86, "Vzz_axis": "at 42° to its shortest bond (to O)", "isotope": "121Sb", "quadrupole_coupling_size_MHz": 16.2, "highest_NQR_line_MHz": 4.39}, "O1": {"Vzz_1e21_V_per_m2": 10.1, "asymmetry": 0.02, "isotope": "17O", "quadrupole_coupling_size_MHz": 6.23, "highest_NQR_line_MHz": 1.87}, "O2": {"Vzz_1e21_V_per_m2": 10.1, "asymmetry": 0.02, "isotope": "17O", "quadrupole_coupling_size_MHz": 6.25, "highest_NQR_line_MHz": 1.88}, "O3": {"Vzz_1e21_V_per_m2": 10.2, "asymmetry": 0.13, "isotope": "17O", "quadrupole_coupling_size_MHz": 6.3, "highest_NQR_line_MHz": 1.88}}}, "ground_state": {"method": "r²SCAN", "program": "dft", "energy_above_hull_meV_per_atom": 0, "magnetic_order": "none"}, "notes_on_the_results": {"notes": ["By Löwdin's projections, Sb's p orbital along the axis of Vzz holds 0.61 electrons, and the two across it 0.60 each on average. These counts move charge from anions to cations, so they compare only between sites with like neighbours, and to about 0.03 electron. In our tests an imbalance of under 0.2 electron followed the gradient poorly.", "Where the asymmetry is near 1, Vzz's sign and axis say little."]}, "run_times": {"this_property": ["r²SCAN single point with electric field gradients (20 atoms, 200 k-points): 10 s on 16 vCPUs (AMD EPYC).", "r²SCAN single point (20 atoms, 200 k-points): 13 s on 16 vCPUs (AMD EPYC).", "Together these used 6.1 vCPU-minutes."]}}